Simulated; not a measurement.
{"formula": "Pd2SnSb", "space_group": "Pmma", "property": "electric field gradients and quadrupole couplings", "method": {"name": "r²SCAN", "program": "our DFT code", "known_error": "In our tests on 74 crystals, 83 quadrupole couplings of various elements lay typically 10% from the measured ones, and within 25% four times in five, though small ones can be far off."}, "notes": ["The gradients are for atoms at rest. Vzz is the tensor's principal value of largest size. A coupling is the size of eQVzz/h, for the isotope's tabulated quadrupole moment Q (Stone, IAEA, INDC(NDS)-0833, 2021). A site's number counts its element's sites in the structure's order.", "Spin–orbit coupling is left out, which can move the gradients at and beside Sn and Sb. In our tests it moved some heavy elements' by next to nothing, and Bi's in Bi₂Se₃ by over half."], "caution": "Some of these results are doubtful; see the notes after them.", "values": {"sites": {"Pd1": {"Vzz_1e21_V_per_m2": -5.31, "asymmetry": 0.31, "isotope": "105Pd", "quadrupole_coupling_size_MHz": 84.7, "highest_NQR_line_MHz": 24.9}, "Pd2": {"Vzz_1e21_V_per_m2": -7.14, "asymmetry": 0.12, "isotope": "105Pd", "quadrupole_coupling_size_MHz": 114, "highest_NQR_line_MHz": 34.1}, "Sn": {"Vzz_1e21_V_per_m2": 4.73, "asymmetry": 0.06}, "Sb": {"Vzz_1e21_V_per_m2": -2.48, "asymmetry": 0.86, "Vzz_axis": "along b", "isotope": "121Sb", "quadrupole_coupling_size_MHz": 32.5, "highest_NQR_line_MHz": 8.8}}}, "structure": {"cell": {"a": 5.692, "b": 4.076, "c": 7.005}, "sites": [["Pd", "2a", 0, 0, 0], ["Pd", "2d", 0, 0.5, 0.5], ["Sn", "2e", 0.25, 0, 0.3365], ["Sb", "2f", 0.25, 0.5, 0.8325]], "relaxed_in": "r²SCAN", "starting_structure": "a calculated one from the Open Quantum Materials Database"}, "ground_state": {"method": "r²SCAN", "program": "our DFT code", "energy_above_hull_meV_per_atom": 0, "magnetic_order": "none"}, "notes_on_the_results": {"notes": ["At Sb, a coarser mesh of k-points changes the gradient by 9%.", "By Löwdin's projections, Sb's p orbital along the axis of Vzz holds 1.10 electrons, and the two across it 1.09 each on average. These counts move charge from anions to cations, so they compare only between sites with like neighbours, and to about 0.03 electron. In our tests an imbalance of under 0.2 electron followed the gradient poorly.", "The gradient at Pd1 and Pd2 is what is left of large parts that cancel. In our repeats of gradients over 0.3 × 10²¹ V/m² that passed our other checks, our DFT code's and VASP's sizes differed by over a quarter at 3 of 36 sites of Pd and 12 of 55 of Pt.", "At Pd1, Pd2 and Sn, a coarser mesh of k-points may change the gradient by up to a quarter, or by 0.04 × 10²¹ V/m² where it is small.", "Where the asymmetry is near 1, Vzz's sign and axis say little.", "The remaining notes are on the crystal's structure and ground state.", "The crystal's relaxation began in space group Pmc2_1 with 8 atoms in the primitive cell, and ended within 0.03 Å of the higher symmetry of space group Pmma."]}, "run_times": {"this_property": ["Our DFT code, r²SCAN single point with electric field gradients, 2 runs (8 atoms): 29 s (1,176 k-points) and 56 s (2,448 k-points) on 16 vCPUs (Intel Xeon).", "Our DFT code, r²SCAN single point (8 atoms, 540 k-points): 80 s on 4 vCPUs (Intel Xeon).", "Together these used 28 vCPU-minutes."]}}